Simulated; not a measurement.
{"compound": "La(diglyme)(hfac)3", "formula": "C21H17F18LaO9", "g_per_mol": 894.2, "ligands_with_charges_guessed_from_their_bond_lengths": {"diglyme": "COCCOCCOC, bound by 3 O in the start", "hfac": "FC(F)(F)C(=O)C=C([O-])C(F)(F)F, bound by 2 O in the start"}, "crystal": "This packing is hypothetical. The start is the measured structure of Pr(diglyme)(hfac)3 (at 293 K, Plakatouras et al., 2003, doi:10.1107/S1600536803016556; COD 2202603), with its Pr replaced by La. A real crystal of the compound, if there is one, may pack or join in another way, which would probably make it less volatile. Some of its sites were disordered, and only one of each was kept. As it's used here, it's in P2_1/c and is made of molecules, with 4 C21H17F18LaO9 in a primitive cell.", "method": "Plane-wave PAW DFT in VASP 6.6.1, at 520 eV, without spin–orbit coupling. rev-vdW-DF2 relaxed the crystal, with its cell and in its starting symmetry unless a mode at Γ proved clearly unstable, and the free molecule. r²SCAN-D4, r²SCAN+rVV10 and, in all but the dearest crystals, PBE0-D4 are single points on those structures. The compound is taken to stay this crystal and to evaporate whole: melting, other crystal forms, the loss of a ligand and decomposition weren't calculated, so a value doesn't show that it can be sublimed. Each molecule is in a cube that keeps it over 9 Å from its images, with a dipole correction. The crystal's k-mesh is 2×1×1 for its energies, in a primitive cell of 9.9×15.5×20.3 Å, and repeats over at least 10.5 Å for its relaxation. PBE0's exact exchange is cut off at 7 Å in both phases. No larger or smaller molecule was tried in the vapour. Its vibrations weren't calculated, so it has no vapour pressure, and the crystal's stability is untested.", "known_errors": ["In a check against measurements, rev-vdW-DF2 met our marks for enthalpies and temperatures, but missed our mark for changes between like compounds. They're mostly halides, carbonyls, cyclopentadienyls and β-diketonates, with no amide or alkoxide. Some vibrations, single points and gases' shapes were redone after its first scores.", "On 69 measured crystals the enthalpy's mean error was 13% in rev-vdW-DF2, 13% in r²SCAN-D4, 19% in r²SCAN+rVV10 and 11% in PBE0-D4, with biases of +8%, +3%, +17% and +3%. Part of that is the measurements', as two of one compound differ by 13% on average, in the 39 that have several. In rev-vdW-DF2 the change between 92 like pairs was off by 14 kJ/mol (81% of its mean size), with the right sign in 40 of the 53 changes of 10 kJ/mol or more.", "On 29, the kelvins at which a measured pressure is reached were off by 8%, 12%, 8% and 12%, in that order of methods, and the pressures by a mean 1.0, 1.6, 1.0 and 1.7 powers of ten. For the 16 metal-organics, hypothetical packings included, log10 of the calculated pressure over the measured one averaged +1.2, +1.9, +0.1 and +2.4, and 9 M(acac)3's entropies of sublimation were 12 to 20% too high, which r²SCAN+rVV10's high enthalpies offset.", "Hypothetical packings were off by 24% in 25 enthalpies and 15% in 6 temperatures, in rev-vdW-DF2. The worst temperature, ZrBr4's, was off by -44%.", "A second DFT program, our DFT code, repeated 44 early crystals' static energies on the same structures. It differed by a mean 1.5% in r²SCAN+rVV10, but was always lower in rev-vdW-DF2: by 4 to 7% for compounds with carbon, and by up to 18% for halides.", "In small crystals, 680 eV (six tested) or finer grids (five) moved the static energies by 0.6% at most. Another 3 Å on the least vacuum and the mesh's least repeat (eleven) moved them by up to 0.3%, or 2% in SbI3. A larger cell for the vibrations moved six crystals' entropies by up to 1.6%, and their lowest optical modes by up to 7%, but in 39 whose first cell had forces of over 0.04 eV/Å it moved the entropy by up to 6%, and in 17 of those a low mode by 10 to 58%. ", "For a random 30 early molecules of over 35 atoms, a longer search of the gas's shapes, from another seed, gained at most 0.6 kJ/mol (0.3% of the static energy). "], "spin": {"net_unpaired_electrons": "0", "about": "No other spin of the crystal's own molecule was calculated."}, "sublimation": [{"change": "La(diglyme)(hfac)3, crystal → La(diglyme)(hfac)3, gas", "static_energy_kJ_per_mol": {"rev-vdW-DF2": 157.5, "r²SCAN-D4": 153.2, "r²SCAN+rVV10": 189.3, "PBE0-D4": 131.4, "range": "57.9 kJ/mol, 37% of their mean size"}, "enthalpy_at_298_K_kJ_per_mol_guessed_as_2RT_less": {"rev-vdW-DF2": 152.5, "r²SCAN-D4": 148.2, "r²SCAN+rVV10": 184.3, "PBE0-D4": 126.4, "range": "57.9 kJ/mol, 38% of their mean size"}}], "parts_of_the_first_static_energy_kJ_per_mol": {"parting_the_rigid_molecules_in_rev-vdW-DF2": 173.2, "their_relaxing_in_the_gas_in_rev-vdW-DF2": -15.7, "the_D4_term_of_r²SCAN-D4": 89.6, "the_D4_term_of_PBE0-D4": 142.6}, "in_rev-vdW-DF2": {"mean_bonds_Å": {"relaxed_crystal": {"La–O": 2.549}, "gas": {"La–O": 2.548}}, "crystal": {"density_g_per_cm3": 1.959, "short_contacts_between_molecules_Å": {"F···H": 2.42, "O···H": 2.5, "F···F": 2.77}, "space_group": "P2_1/c", "hall_symbol": "-P 2ybc", "cell_Å_and_degrees": [9.928, 15.484, 20.268, 90.0, 103.355, 90.0], "fractional_sites": "La 0.0635 0.1908 0.8765; F 0.1973 0.1490 0.6526; F 0.9966 0.1444 0.5794; F 0.0773 0.2681 0.6259; F 0.5990 0.0636 0.6557; F 0.5598 0.1683 0.7218; F 0.6111 0.0379 0.7634; F 0.2616 0.4868 0.9325; F 0.3732 0.4749 0.0391; F 0.1464 0.4865 0.0128; F 0.5380 0.1990 0.1111; F 0.3567 0.1463 0.1419; F 0.4421 0.0787 0.0654; F 0.6716 0.4825 0.8155; F 0.6968 0.3993 0.7314; F 0.8693 0.4812 0.7841; F 0.6479 0.3318 0.0118; F 0.6034 0.2006 0.9703; F 0.7838 0.2238 0.0539; O 0.0749 0.1890 0.7549; O 0.8434 0.1327 0.8011; O 0.1407 0.3288 0.9372; O 0.2294 0.1635 0.9897; O 0.9124 0.3124 0.8249; O 0.8891 0.2165 0.9442; O 0.3097 0.2363 0.8574; O 0.9999 0.0366 0.9155; O 0.2324 0.0631 0.8646; C 0.8621 0.1368 0.6853; C 0.3294 0.2994 0.0320; C 0.7562 0.3407 0.8968; C 0.9980 0.1681 0.6984; C 0.7948 0.1235 0.7382; C 0.2387 0.3519 0.9857; C 0.3156 0.2094 0.0307; C 0.8179 0.3551 0.8420; C 0.7953 0.2723 0.9424; C 0.0664 0.1816 0.6381; C 0.6406 0.0973 0.7190; C 0.2560 0.4507 0.9932; C 0.4145 0.1587 0.0877; C 0.7631 0.4308 0.7937; C 0.7082 0.2584 0.9956; C 0.3186 0.3166 0.8224; C 0.8610 0.0129 0.9195; C 0.3814 0.1682 0.8309; C 0.0689 0.9645 0.8924; C 0.3756 0.0868 0.8706; C 0.2201 0.9856 0.9025; H 0.8079 0.1225 0.6335; H 0.4097 0.3293 0.0709; H 0.6756 0.3847 0.9043; H 0.2566 0.3645 0.8422; H 0.2778 0.3082 0.7673; H 0.4276 0.3379 0.8324; H 0.8142 0.0704 0.9365; H 0.8666 0.9598 0.9561; H 0.8003 0.9932 0.8692; H 0.4908 0.1870 0.8362; H 0.3327 0.1588 0.7767; H 0.0207 0.9516 0.8383; H 0.0571 0.9066 0.9223; H 0.4290 0.0347 0.8496; H 0.4255 0.0953 0.9248; H 0.2687 0.9970 0.9566; H 0.2733 0.9318 0.8835"}, "gas": {"La(diglyme)(hfac)3": {"search": "The learned potential OrbMol-v2 relaxed 16 shaken starts, with any groups turned, and no other isomer tried. DFT relaxed the shape that it has in the crystal's start, and the potential's lowest. The second ended lower, by 1.1 kJ/mol.", "ligand_atoms_at_bonding_distance": "La has 9 O", "dipole_D": 8.83, "structure_Å": "La -0.364 -0.486 0.360; F 3.458 -4.614 -1.471; F 4.006 -2.929 -0.174; F 2.843 -4.607 0.639; F 0.062 -3.748 -4.553; F -0.849 -1.751 -4.477; F -1.923 -3.482 -3.649; F 2.704 3.172 2.424; F 1.163 4.686 2.827; F 1.663 4.156 0.755; F -2.724 2.903 4.651; F -3.983 1.664 3.347; F -2.683 0.714 4.842; F 3.941 1.118 -1.703; F 3.202 2.368 -3.350; F 3.092 0.178 -3.499; F -0.966 4.377 -2.878; F -2.703 3.079 -2.532; F -1.787 4.163 -0.851; O 1.264 -2.378 0.173; O -0.793 -1.874 -1.676; O 0.751 1.566 1.211; O -1.700 0.548 2.218; O 1.366 0.170 -1.275; O -1.172 1.398 -0.982; O 0.897 -1.054 2.652; O -2.950 -0.988 -0.038; O -1.464 -2.374 1.900; C 1.144 -3.227 -2.064; C -0.665 2.622 2.832; C 0.691 2.269 -2.213; C 1.706 -3.069 -0.790; C -0.080 -2.630 -2.396; C 0.453 2.514 1.993; C -1.633 1.610 2.900; C 1.571 1.200 -1.975; C -0.610 2.279 -1.702; C 3.015 -3.818 -0.464; C -0.688 -2.913 -3.786; C 1.496 3.651 2.007; C -2.763 1.744 3.942; C 2.964 1.230 -2.641; C -1.515 3.489 -2.006; C 2.320 -0.820 2.693; C -3.598 -0.640 -1.281; C 0.547 -2.333 3.205; C -3.355 -2.280 0.436; C -0.955 -2.434 3.250; C -2.905 -2.424 1.866; H 1.644 -3.860 -2.792; H -0.767 3.497 3.468; H 1.022 3.098 -2.831; H 2.496 0.155 2.224; H 2.853 -1.608 2.137; H 2.658 -0.798 3.743; H -3.236 0.357 -1.554; H -4.689 -0.617 -1.125; H -3.336 -1.366 -2.066; H 0.944 -2.413 4.234; H 0.986 -3.135 2.584; H -2.920 -3.069 -0.208; H -4.457 -2.361 0.398; H -1.249 -3.396 3.708; H -1.388 -1.603 3.835; H -3.309 -1.600 2.482; H -3.247 -3.394 2.272"}}}, "run_times": ["r²SCAN single point on a molecule, to choose its spin, in VASP (66 atoms): 154 s on 16 vCPUs (Intel Xeon).", "rev-vdW-DF2 relaxation of a crystal and its cell in VASP, 2 runs (264 atoms): 2,917 to 11,222 s each on 32 vCPUs (AMD EPYC, Intel Xeon).", "single points on a crystal, up to r²SCAN+rVV10, in VASP (264 atoms): 2,310 s on 32 vCPUs (AMD EPYC).", "single points on a crystal, up to PBE0, in VASP (264 atoms): 12,330 s on 32 vCPUs (Intel Xeon).", "rev-vdW-DF2 single point on a molecule in its crystal's shape, in VASP (66 atoms): 310 s on 16 vCPUs (AMD EPYC).", "a search of a molecule's shapes, with the learned potential OrbMol-v2 (66 atoms): 193 s on 8 vCPUs (Intel Xeon).", "rev-vdW-DF2 relaxation of a molecule in VASP, 2 runs (66 atoms): 2,620 to 5,064 s each on 16 vCPUs (AMD EPYC).", "single points on a molecule, up to r²SCAN+rVV10, in VASP (66 atoms): 1,445 s on 16 vCPUs (Intel Xeon).", "single points on a molecule, up to PBE0, in VASP (66 atoms): 2,361 s on 16 vCPUs (AMD EPYC)."]}